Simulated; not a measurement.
{"material": "TiCu₂Al on Si(111)", "family": "metallic compounds on silicon and germanium", "design": {"semiconductor": "Si", "face": "(111)", "contact": "TiCu2Al"}, "name": "TiCu₂Al on Si(111)", "semiconductor": "Si", "semiconductor_face": "(111)", "contact": "TiCu2Al", "contact_structure": "relaxed from COD 1541231", "contact_space_group": "Fm-3m", "spin": "none, so any magnetic order is left out", "terminating_element": null, "segregated_element": null, "method": "Periodic cells of alternating semiconductor and contact, each with two interfaces and its own orientation of the contact, which takes the strain. The learned potential PET-MAD chose each cell's endings and arrangement. Our DFT code then relaxed all but the semiconductor's middle in r²SCAN (PAW, 480 eV). A barrier joins r²SCAN's Fermi level to the bulk's HSE06 band edges through the electrostatic potential in that middle, with spin–orbit coupling in the valence edge. It and the interface energy are means of the cell's two interfaces. The interface energy is against the bulk semiconductor and the strained contact, whose strain energy is the learned potential's, at the chemical potentials given, which are in the middle of any range that is left free, and against the pure element for any added atoms. That with no reservoir has each cell at the potentials that favour it least, of those that the two crystals allow. A relaxation has settled once its forces are under 0.12 eV/Å and the next step promises under 0.03 eV, or once they are under 0.35 eV/Å and two steps have gained under 0.03 eV.", "check_against_measurements": {"summary": "This method failed its comparison with measurements on such contacts. Against published barriers of 12 compound contacts on Si and Ge, half of them sputtered nitrides and most with one reading, it was 0.30 eV off (root mean square). The difference between two contacts was 0.36 eV off, which is worse than the 0.26 eV of predicting none, and had the right sign in only 7 of 18 pairs that differ by 0.2 eV or more. Three of the nitrides, including the worst miss, had an amorphous layer at the interface, which the calculation lacks, but it fails without them too. SiGe and interface energies are unchecked. So these values are this method's, and aren't known to be a real contact's.", "properties": {}}, "notes": ["every interface is clean and at 0 K; the search lets the outer 3 to 4 Å of each crystal mix, which for a reactive metal can take up most or all of the contact, as that may be only 11 Å thick", "the search is short and can miss the lowest arrangement, and the barriers have no image lowering or band bending", "the k-mesh is shifted to leave out the zone's centre, so states at a band's very edge aren't sampled; a negative barrier means that the Fermi level lies in the band, and its size is rough", "VASP supplied the band edges' small steps from the k-mesh to the true extrema, and the spin–orbit shift"], "caution": "Some of these results are doubtful; see the notes after them.", "electron_barrier_eV": 0.19, "hole_barrier_eV": 0.93, "hse06_band_gap_eV": 1.12, "interface_energy_J_per_m2": 0.72, "interface_energy_with_no_reservoir_J_per_m2": 1.47, "values_are": "means over the cells", "cells_without_a_result": 0, "barrier_standard_error_eV": 0.15, "barrier_standard_error_is": "from the difference between a cell's two interfaces", "chemical_potentials_against_the_elements_eV": {"Si": 0.0, "Ti": -0.46, "Cu": -0.23, "Al": -0.46}, "cells": [{"contact_face": "(111)", "contact_strains_percent": [5.0, 5.0], "area_angstrom2": 51.3, "formula": "Al12Cu27Si56Ti18", "electron_barrier_eV": 0.19, "hole_barrier_eV": 0.93, "interface_energy_J_per_m2": 0.72, "rough_electron_barriers_at_the_semiconductors_upper_and_lower_faces_from_the_field_in_its_middle_eV": [0.34, 0.04], "depth_of_the_deepest_atom_whose_bonding_differs_from_the_bulks_angstrom": 4.0, "k_mesh": [4, 4, 1], "largest_force_eV_per_angstrom": 0.079, "relaxation_settled": true, "thickest_mixed_layer_angstrom": 2.8, "contact_atoms": 57, "contact_atoms_over_3.6_angstrom_from_the_semiconductors": 29, "structure_from_the_learned_potential": {"lattice_angstrom": [[7.693, 0.0, 0.0], [-3.846, 6.662, 0.0], [1.629, -2.935, 37.248]], "species": ["Al", "Al", "Al", "Cu", "Cu", "Cu", "Ti", "Ti", "Cu", "Cu", "Ti", "Si", "Si", "Si", "Si", "Cu", "Ti", "Si", "Si", "Si", "Si", "Si", "Si", "Si", "Si", "Si", "Si", "Si", "Si", "Si", "Si", "Si", "Si", "Si", "Si", "Si", "Si", "Si", "Si", "Si", "Si", "Si", "Si", "Si", "Si", "Si", "Si", "Si", "Si", "Si", "Si", "Si", "Si", "Si", "Si", "Si", "Si", "Si", "Si", "Si", "Si", "Si", "Si", "Si", "Si", "Ti", "Ti", "Si", "Ti", "Si", "Cu", "Cu", "Ti", "Ti", "Si", "Si", "Cu", "Al", "Al", "Al", "Cu", "Cu", "Cu", "Ti", "Ti", "Ti", "Cu", "Cu", "Cu", "Al", "Al", "Al", "Cu", "Cu", "Cu", "Ti", "Ti", "Ti", "Cu", "Cu", "Cu", "Al", "Al", "Al", "Cu", "Cu", "Cu", "Ti", "Ti", "Ti", "Cu", "Cu", "Cu"], "cartesian_positions_angstrom": [[-2.419, 6.408, -13.893], [5.429, 2.044, -13.885], [1.53, 4.17, -13.961], [-1.01, 4.302, -13.175], [2.675, 6.429, -13.155], [3.205, 1.31, -12.728], [3.864, 4.089, -12.368], [0.461, 2.102, -12.257], [-1.923, 5.948, -11.477], [5.576, 1.374, -11.446], [0.928, 5.128, -11.428], [-1.497, 3.647, -10.937], [3.483, 6.55, -10.9], [3.591, 0.604, -10.473], [2.428, 2.759, -10.641], [4.088, 4.507, -9.85], [0.084, 2.206, -9.54], [3.832, 0.042, -8.248], [-1.883, 3.372, -8.386], [3.779, 6.58, -8.367], [1.992, 3.297, -8.258], [0.026, 4.463, -7.491], [5.766, 1.13, -7.48], [1.868, 1.055, -7.443], [3.884, 4.4, -7.444], [1.923, 1.11, -5.104], [0.0, 4.442, -5.104], [5.77, 1.11, -5.104], [3.846, 4.442, -5.104], [3.846, 2.221, -4.318], [1.923, 5.552, -4.318], [0.0, 2.221, -4.318], [-1.923, 5.552, -4.318], [3.846, 2.221, -1.963], [1.923, 5.552, -1.963], [0.0, 2.221, -1.963], [-1.923, 5.552, -1.963], [-1.923, 3.331, -1.178], [-3.846, 6.662, -1.178], [1.923, 3.331, -1.178], [0.0, 6.662, -1.178], [-1.923, 3.331, 1.178], [-3.846, 6.662, 1.178], [1.923, 3.331, 1.178], [0.0, 6.662, 1.178], [0.0, 4.442, 1.963], [1.923, 1.11, 1.963], [3.846, 4.442, 1.963], [5.77, 1.11, 1.963], [0.0, 4.442, 4.318], [1.923, 1.11, 4.318], [3.846, 4.442, 4.318], [5.77, 1.11, 4.318], [1.923, 5.552, 5.104], [3.846, 2.221, 5.104], [-1.923, 5.552, 5.104], [0.0, 2.221, 5.104], [-1.937, 5.684, 7.395], [3.748, 2.156, 7.453], [-0.004, 2.256, 7.465], [1.931, 5.696, 7.527], [5.686, 3.393, 7.978], [1.917, 3.445, 8.172], [-0.077, 6.588, 8.59], [0.057, 0.073, 8.536], [5.706, 1.381, 9.447], [-2.068, 5.19, 9.847], [1.815, 3.121, 10.442], [2.959, 5.527, 10.632], [-0.686, 3.174, 10.722], [3.056, 1.028, 10.614], [4.291, 3.095, 11.267], [0.561, 1.064, 11.653], [0.131, 5.443, 11.561], [5.526, 0.954, 11.999], [-2.518, 5.163, 12.253], [2.047, 3.592, 12.65], [3.094, 1.25, 13.208], [-0.578, 3.368, 13.33], [2.989, 5.775, 13.364], [4.335, 3.495, 13.958], [0.673, 1.302, 14.232], [0.58, 5.606, 14.2], [5.683, 1.283, 14.738], [1.871, 3.456, 15.1], [-1.97, 5.664, 14.733], [-0.744, 3.448, 15.8], [3.142, 5.774, 15.797], [3.165, 1.151, 15.725], [0.59, 5.681, 16.686], [0.6, 1.243, 16.653], [4.421, 3.47, 16.533], [5.739, 1.271, 17.363], [1.886, 3.466, 17.621], [-1.999, 5.662, 17.385], [-0.695, 3.48, 18.313], [3.149, 5.697, 18.316], [3.176, 1.228, 18.264], [0.6, 5.669, 19.266], [0.633, 1.274, 19.108], [4.407, 3.459, 19.052], [5.732, 1.256, 19.907], [1.879, 3.481, 20.11], [-1.98, 5.674, 19.932], [-0.676, 3.506, 20.858], [3.126, 5.717, 20.861], [3.196, 1.167, 20.788], [0.596, 5.692, 21.914], [0.628, 1.253, 21.612], [4.418, 3.445, 21.606], [5.805, 1.293, 22.36], [1.895, 3.421, 22.716], [-2.041, 5.648, 22.408]]}, "structure_relaxed_in_r2scan": {"lattice_angstrom": [[7.693, 0.0, 0.0], [-3.846, 6.662, 0.0], [1.646, -2.925, 37.252]], "species": ["Al", "Al", "Al", "Cu", "Cu", "Cu", "Ti", "Ti", "Cu", "Cu", "Ti", "Si", "Si", "Si", "Si", "Cu", "Ti", "Si", "Si", "Si", "Si", "Si", "Si", "Si", "Si", "Si", "Si", "Si", "Si", "Si", "Si", "Si", "Si", "Si", "Si", "Si", "Si", "Si", "Si", "Si", "Si", "Si", "Si", "Si", "Si", "Si", "Si", "Si", "Si", "Si", "Si", "Si", "Si", "Si", "Si", "Si", "Si", "Si", "Si", "Si", "Si", "Si", "Si", "Si", "Si", "Ti", "Ti", "Si", "Ti", "Si", "Cu", "Cu", "Ti", "Ti", "Si", "Si", "Cu", "Al", "Al", "Al", "Cu", "Cu", "Cu", "Ti", "Ti", "Ti", "Cu", "Cu", "Cu", "Al", "Al", "Al", "Cu", "Cu", "Cu", "Ti", "Ti", "Ti", "Cu", "Cu", "Cu", "Al", "Al", "Al", "Cu", "Cu", "Cu", "Ti", "Ti", "Ti", "Cu", "Cu", "Cu"], "cartesian_positions_angstrom": [[-2.412, 6.42, -13.878], [5.429, 2.043, -13.882], [1.522, 4.194, -13.957], [-1.021, 4.324, -13.179], [2.674, 6.442, -13.152], [3.196, 1.333, -12.699], [3.85, 4.095, -12.351], [0.459, 2.143, -12.242], [-1.871, 5.942, -11.462], [5.604, 1.37, -11.452], [0.917, 5.073, -11.387], [-1.486, 3.661, -10.938], [3.543, 6.567, -10.924], [3.63, 0.62, -10.454], [2.437, 2.722, -10.645], [4.053, 4.484, -9.862], [0.094, 2.222, -9.5], [3.822, 0.014, -8.229], [-1.9, 3.348, -8.396], [3.75, 6.586, -8.374], [2.015, 3.282, -8.236], [0.016, 4.434, -7.497], [5.74, 1.126, -7.473], [1.857, 1.045, -7.443], [3.886, 4.422, -7.441], [1.923, 1.11, -5.104], [0.0, 4.442, -5.104], [5.77, 1.11, -5.104], [3.846, 4.442, -5.104], [3.846, 2.221, -4.318], [1.923, 5.552, -4.318], [0.0, 2.221, -4.318], [-1.923, 5.552, -4.318], [3.846, 2.221, -1.963], [1.923, 5.552, -1.963], [0.0, 2.221, -1.963], [-1.923, 5.552, -1.963], [-1.923, 3.331, -1.178], [-3.846, 6.662, -1.178], [1.923, 3.331, -1.178], [0.0, 6.662, -1.178], [-1.923, 3.331, 1.178], [-3.846, 6.662, 1.178], [1.923, 3.331, 1.178], [0.0, 6.662, 1.178], [0.0, 4.442, 1.963], [1.923, 1.11, 1.963], [3.846, 4.442, 1.963], [5.77, 1.11, 1.963], [0.0, 4.442, 4.318], [1.923, 1.11, 4.318], [3.846, 4.442, 4.318], [5.77, 1.11, 4.318], [1.923, 5.552, 5.104], [3.846, 2.221, 5.104], [-1.923, 5.552, 5.104], [0.0, 2.221, 5.104], [-1.935, 5.675, 7.397], [3.748, 2.131, 7.449], [-0.013, 2.227, 7.462], [1.916, 5.682, 7.513], [5.671, 3.38, 7.958], [1.912, 3.423, 8.162], [-0.066, 6.582, 8.632], [0.03, 0.04, 8.564], [5.714, 1.38, 9.472], [-2.058, 5.24, 9.847], [1.798, 3.125, 10.433], [2.935, 5.548, 10.639], [-0.696, 3.172, 10.772], [3.05, 1.046, 10.621], [4.27, 3.119, 11.199], [0.592, 1.008, 11.614], [0.076, 5.478, 11.605], [5.548, 1.065, 12.027], [-2.521, 5.143, 12.244], [2.047, 3.592, 12.631], [3.112, 1.217, 13.215], [-0.56, 3.346, 13.343], [3.014, 5.794, 13.37], [4.35, 3.452, 13.888], [0.698, 1.29, 14.213], [0.592, 5.567, 14.194], [5.681, 1.26, 14.746], [1.914, 3.428, 15.075], [-1.978, 5.61, 14.715], [-0.713, 3.41, 15.794], [3.128, 5.768, 15.806], [3.136, 1.11, 15.716], [0.598, 5.674, 16.682], [0.606, 1.231, 16.65], [4.446, 3.462, 16.514], [5.752, 1.274, 17.37], [1.906, 3.49, 17.608], [-1.978, 5.658, 17.388], [-0.669, 3.478, 18.322], [3.164, 5.695, 18.33], [3.188, 1.247, 18.28], [0.599, 5.679, 19.262], [0.644, 1.256, 19.106], [4.421, 3.455, 19.045], [5.748, 1.263, 19.919], [1.888, 3.5, 20.119], [-1.964, 5.685, 19.944], [-0.664, 3.536, 20.875], [3.156, 5.728, 20.869], [3.209, 1.184, 20.791], [0.602, 5.739, 21.927], [0.644, 1.279, 21.612], [4.435, 3.453, 21.603], [5.835, 1.317, 22.388], [1.905, 3.449, 22.756], [-2.041, 5.66, 22.438]]}}], "notes_on_the_results": {"notes": ["at electron barriers under 0.11 eV the Fermi level is inside r²SCAN's own conduction band, whose electrons may hold the barrier up", "in its cell the two crystals have mixed, so the interface isn't abrupt: the barrier there is that of the mixed layer found, and not of the contact's own crystal and face, and the interface energy includes the heat of that reaction, as far as this thin cell and short search let it go", "the search could add or remove atoms at the chemical potentials given, as if from a reservoir, and the interface energy includes what that gained; had the two crystals been their only source, with pure elements left over, the same cells would give 1.47 J/m², or less if those elements reacted in turn"]}, "run_times": ["structure search with the learned potential PET-MAD (113 atoms): 731 s on 16 vCPUs (AMD EPYC).", "r²SCAN relaxation in our DFT code (113 atoms): 53 s on 16 vCPUs (AMD EPYC).", "r²SCAN single point in our DFT code (113 atoms): 361 s on 16 vCPUs (AMD EPYC)."]}